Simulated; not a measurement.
{"formula": "CaYIrPd", "space_group": "F-43m", "property": "Mössbauer parameters", "of": {"nucleus": "193Ir"}, "method": {"name": "r²SCAN", "program": "dft", "known_error": "In our tests its isomer shifts missed 7 measured ones by 0.12 mm/s on average, of a range of 2.5, but none was in an alloy."}, "notes": ["The parameters are for atoms at rest. They are calculated with harder PAW data than usual. Velocities are for the γ ray of 73 keV.", "The isomer shift is against Ir metal, from the density at the nucleus by a straight line that is fitted to the measured shifts of 7 sites. So few sites make the known error itself unsure, and five of them are complex ions, which we calculated in salts of our own choice.", "The values leave out spin–orbit coupling."], "values": {"sites": {"Ir": {"isomer_shift_mm_per_s": 1.99, "quadrupole_splitting_mm_per_s": 0}}}, "structure": {"cell": {"a": 6.873}, "sites": [["Ca", "4a", 0, 0, 0], ["Y", "4b", 0.5, 0.5, 0.5], ["Ir", "4c", 0.25, 0.25, 0.25], ["Pd", "4d", 0.75, 0.75, 0.75]], "relaxed_in": "r²SCAN", "starting_structure": "a calculated one from the Alexandria database"}, "ground_state": {"method": "r²SCAN", "program": "dft", "energy_above_hull_meV_per_atom": 77, "magnetic_order": "none"}, "notes_on_the_results": {"notes": ["By Löwdin's projections, Ir's d orbitals hold 8.27 electrons. These counts move charge from anions to cations, so they compare only between sites with like neighbours, and to about 0.03 electron."]}, "run_times": {"this_property": ["r²SCAN single point with electric field gradients, 2 runs (4 atoms, 800 eV cutoff): 64 s (17×17×17 k-mesh) and 2.2 min (23×23×23 k-mesh) on 4 vCPUs (AMD EPYC).", "r²SCAN single point (4 atoms, 14×14×14 k-mesh): 19 s on 4 vCPUs (Intel Xeon).", "Together these used 14 vCPU-minutes."]}}